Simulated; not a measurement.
{"formula": "Ag3NbTe2S2", "space_group": "Cmm2", "property": "large polarons", "method": {"name": "r²SCAN+rVV10, by Fröhlich's model and Feynman's solution of it, from the band masses, the Born charges and the vibrations at Γ, with the response to a field in r²SCAN", "program": "dft", "known_error": "In our tests on six simple semiconductors and halides, the electrons' coupling lay within 20% of the value that follows from measurements in five (listed by Devreese, arXiv:cond-mat/0004497) and was half of it in CuCl (whose measured phonon we took from memory), and holes, edges of d or f bands and compounds of Pb, Bi or Po weren't tested."}, "notes": ["Spin–orbit coupling is left out. Where an edge is made of the levels of Te, other than s levels, it can change that carrier's mass severalfold, and the other values change with the mass.", "Masses are in electron masses, at the polar phonons' energy from each band edge, and α is the Fröhlich coupling. The model leaves out short-range forces, which can trap a carrier whatever its α.", "Here k is in the reciprocal vectors of the cell that is given.", "The remaining notes are on the crystal's structure and ground state.", "r²SCAN+rVV10 puts Cu's and Ag's filled d levels too high, so such a compound's gap is typically 0.6 to 1.1 eV too narrow, and can close."], "caution": "Some of these results are doubtful; see the notes after them.", "structure": {"cell": {"a": 8.4, "b": 9.036, "c": 6.126}, "sites": [["Ag", "2a", 0, 0, 0], ["Ag", "4c", 0.25, 0.25, 0.4954], ["Nb", "2a", 0, 0, 0.4981], ["Te", "4d", 0.267, 0, 0.7504], ["S", "4e", 0, 0.2091, 0.2779]], "relaxed_in": "r²SCAN+rVV10", "starting_structure": "a calculated one from the Open Quantum Materials Database"}, "values": {"electron_frohlich_coupling": 0.279, "electron_polaron_binding_meV": 7.1, "electron_polaron_mass_m_e": 1.1, "hole_frohlich_coupling": 0.195, "hole_polaron_binding_meV": 4.9, "hole_polaron_mass_m_e": 0.53, "mean_longitudinal_polar_phonon_meV": 25}, "ground_state": {"method": "r²SCAN+rVV10", "program": "dft", "energy_above_hull_meV_per_atom": 137, "magnetic_order": "none"}, "notes_on_the_results": {"notes": ["ε∞ is 6.12 and ε₀ is 6.54, and 1/ε∞ − 1/ε₀, as a mean over directions, is 0.0106. The longitudinal polar modes that screen most lie between 12 and 49 meV. One mean stands for them only roughly.", "Electrons, at the zone-boundary point k = (0, 0, 0.5): the conductivity mass is 1.1, and α uses ⟨√m⟩² = 1.1. Summed over the polar modes, α is 0.28, and with a mean phonon of 25 meV the length √(ħ/2mω) is 11.6 Å. The polaron is bound by 7.1 meV, and its mass is 1.1. By direction and band, the masses run from about 0.64 to 2.0 or more, so one mass stands for them only roughly. Another valley at the zone-boundary point k = (0.5, 0.5, 0), 0.08 eV further from the gap, is left out.", "Holes, at the zone-boundary point k = (0, 1, 0.5): the conductivity mass is 0.51, and α uses ⟨√m⟩² = 0.54. Summed over the polar modes, α is 0.19, and with a mean phonon of 25 meV the length √(ħ/2mω) is 16.7 Å. The polaron is bound by 4.9 meV, and its mass is 0.53. By direction and band, the masses run from about 0.31 to 0.98 or more, so one mass stands for them only roughly.", "With so narrow a calculated gap, ε∞ and a light band's mass can be far off, and the polarons' values with them."]}, "run_times": {"this_property": ["r²SCAN+rVV10 finite-difference Γ-point phonons with their ground state (8 atoms, 105 k-points): 1.8 min on 16 vCPUs (Intel Xeon).", "r²SCAN DFPT permittivity and Born charges with their ground state (8 atoms, 105 k-points, further k-points of its own for the field's response): 25 s on 16 vCPUs (AMD EPYC).", "r²SCAN+rVV10 single point with band energies, 6 runs (8 atoms, 36 k-points): from 11 s (bands at 6 k-points) to 31 s (bands at 56 k-points) on 4 vCPUs (Intel Xeon), summing to 1.9 min.", "Together these used 43 vCPU-minutes."]}}